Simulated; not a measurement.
{"formula": "PtCrTaO6", "space_group": "P4_2nm", "property": "band gap", "method": {"name": "HSE06, without phonons or spin–orbit coupling, but for the values that name the coupling", "program": "dft", "known_error": "In our tests on 44 magnetic insulators of 3d metals, HSE06 missed the measured gap, mostly an edge of absorption, by 0.7 eV on average, and was usually too wide."}, "notes": ["Whether the gap is direct is judged in the zone of the magnetic cell, which is twice as large as the crystal's primitive cell and folds its bands.", "Excitations within a partly filled d shell can absorb light far below this gap.", "That is with the moments along c, and is only an estimate, since a magnet's band edges may be other states in the two methods.", "The remaining notes are on the crystal's structure and ground state.", "r²SCAN+U can choose the wrong magnetic order, or give one to a crystal that really has none."], "values": {"band_gap_eV": 2.56, "gap_type": "indirect", "least_direct_gap_eV": 2.66, "band_gap_with_spin_orbit_eV": 2.55, "sizes_of_the_largest_moments_within_atomic_spheres_μB": {"Cr": 2.44}}, "structure": {"cell": {"a": 4.622, "c": 9.184}, "sites": [["Pt", "2a", 0, 0, 0], ["Cr", "2a", 0, 0, 0.3341], ["Ta", "2a", 0, 0, 0.6657], ["O", "4c", 0.1934, 0.1934, 0.1695], ["O", "4c", 0.1952, 0.1952, 0.5031], ["O", "4c", 0.1972, 0.1972, 0.8291]], "relaxed_in": "r²SCAN+U (U = 1 eV on Cr)", "starting_structure": "a calculated one from the Alexandria database"}, "ground_state": {"method": "r²SCAN+U", "program": "dft", "energy_above_hull_meV_per_atom": 13, "band_gap_eV": 1.29, "band_gap_with_spin_orbit_eV": 1.28, "magnetic_order": "antiferromagnetic"}, "notes_on_the_results": {"notes": ["The gap with spin–orbit coupling is HSE06's, less the 0.01 eV that the coupling takes from the gap in r²SCAN+U on this structure."]}, "run_times": {"this_property": ["HSE06 single point with band energies (36 atoms, 45 k-points, bands at 6 k-points, spin-polarised): 11 min on 32 vCPUs (AMD EPYC)."]}}